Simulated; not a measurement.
{"material": "amorphous In₅₀Sn₂₄Zn₁₇Al₉ oxide", "family": "amorphous oxide semiconductors", "design": {"base": "In", "second": "Zn", "second_percent": 17, "third": "Sn", "third_percent": 24, "fourth": "Al", "fourth_percent": 9}, "nominal_atomic_percent": {"Al": 3.55, "In": 19.72, "O": 60.55, "Sn": 9.47, "Zn": 6.71}, "method": "One cell of this glass, which learned potentials quenched from the melt and DFT then relaxed. One cell's values scatter about the glass's. Springs kept the hot anions from pairing. So fast a quench leaves more disorder than a real glass has, and the composition may really crystallise or unmix. VASP then calculated the cells in r²SCAN+rVV10 at one k-point, without spin. A cell counts as relaxed if no force is over 0.15 eV/Å. A learned potential proposes how the ions follow a strain or a field, and directions in which it slides are pinned. That can leave one cell's modulus a fifth too high. The moduli are Voigt's averages, an upper bound. Neighbours are counted within 1.32 times the cation's usual distance to its three nearest anions, and their means are over the cations. The mean bond length averages each kind of bond's median. The formation energy is from the elements' crystals and molecules, whose runs had their own cutoff and k-meshes, with no correction. The electrons' responses are plain r²SCAN's. ε∞ is from our DFT code, by perturbation theory on a 3×3×3 mesh, with the cells as VASP had relaxed them. The ions' part of κ is VASP's, with Born charges from a finite field at one k-point. The spectrum is VASP's, of independent electrons on a 3×3×3 mesh, with the empty bands raised by HSE06's shift. Tauc's line is fitted where α is 30,000 to 200,000 per cm, and no gap is given where it ends well below the cells' lowest transitions. The index is at 633 nm, from our DFT code's ε∞, with that spectrum's dispersion.", "check_against_measurements": {"summary": "Against measurements on dense films and bulk glasses of oxides and oxynitrides, this method's mean error, and its root-mean-square error in a change, were: density 1% low and 5% (45 cases); Young's modulus 18% low and 21% (29 cases); index 1% high and 3% (34 cases); dielectric constant κ 3% low and 37% (76 cases); Tauc gap 13% low and 23% (31 cases, and 1 with no value). Over amorphous materials of all sorts, they were 1% high and 2% for 50 bond lengths, and 1% high and 13% for 53 coordination numbers. No formation energy or thermal conductivity was compared. Those cases had ε∞ from VASP's finite field at one k-point, so the index and κ with our DFT code's ε∞ haven't been compared with measurements.", "properties": {"density": {"bar": "met", "least_change_taken_as_resolved": "12%"}, "Young's modulus": {"bar": "missed, with an error in a change of 21% (23% among films), against a bar of 11% and 64% for predicting no change", "least_change_taken_as_resolved": "26%"}, "refractive index": {"bar": "missed, with an error in a change of 4.1% among films, against a bar of 3.5% and 19% for predicting no change", "least_change_taken_as_resolved": "7%"}, "dielectric constant κ": {"bar": "missed, with an error in a change of 37% (45% among films), against a bar of 15% and 90% for predicting no change", "least_change_taken_as_resolved": "57%"}, "mean bond length": {"bar": "missed, with an error in a change of 2.7% among films, against a bar of 2% and 22% for predicting no change", "least_change_taken_as_resolved": "4%"}, "mean coordination number": {"bar": "missed, with an error in a change of 13% (15% among films), against a bar of 10% and 69% for predicting no change", "least_change_taken_as_resolved": "17%"}}}, "atoms_in_the_cell": {"Al": 4, "In": 20, "O": 61, "Sn": 9, "Zn": 7}, "density_g_per_cm3": 6.427, "youngs_modulus_gpa": 120.811, "mean_coordination": 5.375, "mean_bond_length_angstrom": 2.082, "formation_energy_ev_per_atom": -1.898, "static_dielectric_constant": 15.949, "refractive_index": 2.128, "bulk_modulus_gpa": 122.294, "shear_modulus_gpa": 45.236, "electronic_dielectric_constant": 4.294, "hse06_gap_between_levels_at_gamma_ev": 2.353, "failures": [], "structure_from_the_learned_potential": {"cubic_cell_side_angstrom": 10.841, "positions_angstrom": {"Al": [[0.378, 1.738, 9.742], [8.99, 1.366, 7.475], [5.092, 9.643, 8.61], [0.213, 8.567, 3.601]], "In": [[2.422, 6.245, 4.807], [5.449, 1.634, 4.85], [8.291, 9.94, 5.604], [2.778, 7.304, 1.947], [10.286, 6.936, 6.371], [7.897, 3.943, 5.714], [3.027, 10.583, 3.357], [7.957, 6.969, 4.135], [9.322, 4.451, 8.729], [5.508, 0.198, 0.94], [8.554, 9.587, 1.78], [6.087, 3.56, 0.679], [1.104, 3.902, 6.673], [5.727, 7.21, 6.694], [5.273, 5.243, 3.765], [0.333, 0.918, 4.813], [3.424, 6.667, 9.684], [10.546, 4.535, 3.178], [8.539, 5.477, 0.903], [2.813, 3.421, 2.958]], "O": [[3.081, 3.311, 7.191], [0.941, 0.811, 0.298], [0.069, 5.37, 7.571], [4.371, 6.901, 0.668], [7.345, 0.609, 6.852], [6.449, 9.308, 1.457], [3.569, 8.671, 4.321], [6.275, 10.795, 9.728], [3.613, 0.502, 5.48], [5.719, 7.307, 3.286], [4.5, 0.522, 8.038], [1.345, 4.412, 4.635], [2.063, 1.738, 9.082], [10.5, 5.92, 1.393], [9.663, 8.25, 4.686], [1.089, 3.633, 1.782], [8.267, 10.693, 3.577], [6.626, 1.818, 1.556], [8.024, 1.926, 8.972], [1.81, 10.303, 7.377], [10.186, 2.125, 3.496], [10.151, 0.723, 8.788], [9.688, 6.574, 9.856], [9.823, 0.262, 6.259], [1.034, 1.904, 6.437], [6.519, 8.528, 8.246], [5.99, 2.997, 6.749], [4.258, 5.923, 5.703], [7.931, 5.998, 7.86], [1.929, 1.464, 3.273], [1.216, 7.181, 3.373], [6.764, 5.607, 5.248], [1.712, 6.882, 0.14], [10.578, 8.941, 1.933], [4.488, 3.331, 4.175], [0.855, 9.146, 9.826], [7.689, 4.292, 10.221], [9.082, 0.744, 1.13], [2.739, 9.407, 1.629], [2.58, 4.628, 9.876], [9.29, 3.1, 6.978], [7.049, 6.867, 10.451], [7.314, 2.478, 4.344], [8.948, 9.125, 10.454], [1.533, 7.499, 6.261], [6.419, 5.232, 1.855], [3.335, 5.565, 3.0], [3.802, 9.023, 9.73], [5.125, 0.102, 3.272], [9.487, 8.525, 7.54], [9.42, 5.464, 4.822], [8.789, 3.806, 2.196], [4.331, 8.758, 7.122], [3.687, 0.839, 0.197], [1.147, 9.86, 4.418], [6.87, 8.479, 5.308], [4.881, 5.91, 8.324], [5.248, 2.976, 9.574], [8.183, 7.354, 2.093], [10.706, 3.406, 9.909], [4.034, 3.332, 1.19]], "Sn": [[2.706, 9.149, 6.06], [8.225, 7.809, 9.023], [2.798, 1.284, 7.187], [8.316, 1.832, 2.709], [2.365, 10.188, 10.651], [6.171, 7.311, 1.34], [3.354, 2.808, 10.236], [6.188, 1.603, 8.32], [10.738, 7.811, 0.222]], "Zn": [[0.468, 1.715, 1.878], [8.452, 0.377, 10.146], [0.027, 9.852, 8.115], [6.491, 5.402, 9.179], [5.521, 9.121, 3.953], [0.944, 4.791, 0.171], [4.591, 4.395, 6.922]]}}, "structure_relaxed_by_dft": {"cubic_cell_side_angstrom": 10.823, "positions_angstrom": {"Al": [[0.372, 1.728, 9.735], [8.986, 1.367, 7.458], [5.086, 9.635, 8.59], [0.209, 8.551, 3.598]], "In": [[2.423, 6.232, 4.806], [5.455, 1.618, 4.854], [8.282, 9.91, 5.605], [2.787, 7.29, 1.957], [10.269, 6.919, 6.363], [7.886, 3.944, 5.719], [3.017, 10.564, 3.351], [7.955, 6.955, 4.115], [9.306, 4.438, 8.727], [5.486, 0.202, 0.954], [8.538, 9.58, 1.778], [6.073, 3.551, 0.686], [1.1, 3.894, 6.676], [5.729, 7.19, 6.68], [5.272, 5.224, 3.756], [0.331, 0.917, 4.806], [3.408, 6.687, 9.656], [10.536, 4.538, 3.177], [8.521, 5.461, 0.902], [2.809, 3.411, 2.961]], "O": [[3.082, 3.3, 7.184], [0.936, 0.801, 0.307], [0.068, 5.363, 7.576], [4.366, 6.897, 0.653], [7.335, 0.613, 6.836], [6.441, 9.294, 1.424], [3.551, 8.639, 4.303], [6.27, 10.788, 9.711], [3.611, 0.496, 5.47], [5.697, 7.296, 3.27], [4.496, 0.524, 8.019], [1.346, 4.402, 4.639], [2.051, 1.727, 9.067], [10.482, 5.918, 1.393], [9.644, 8.238, 4.683], [1.089, 3.631, 1.781], [8.25, 10.675, 3.582], [6.606, 1.816, 1.574], [8.021, 1.947, 8.945], [1.803, 10.286, 7.368], [10.167, 2.136, 3.502], [10.127, 0.719, 8.781], [9.674, 6.553, 9.827], [9.817, 0.248, 6.26], [1.029, 1.899, 6.432], [6.511, 8.524, 8.227], [5.996, 3.009, 6.743], [4.258, 5.911, 5.691], [7.901, 5.978, 7.83], [1.928, 1.464, 3.273], [1.205, 7.157, 3.375], [6.761, 5.6, 5.228], [1.714, 6.886, 0.145], [10.559, 8.93, 1.933], [4.5, 3.306, 4.154], [0.842, 9.135, 9.803], [7.676, 4.271, 10.202], [9.063, 0.751, 1.129], [2.733, 9.392, 1.62], [2.585, 4.638, 9.845], [9.297, 3.097, 6.96], [7.037, 6.839, 10.425], [7.31, 2.469, 4.353], [8.933, 9.1, 10.439], [1.528, 7.483, 6.269], [6.408, 5.224, 1.852], [3.332, 5.546, 2.994], [3.781, 9.005, 9.69], [5.116, 0.094, 3.264], [9.451, 8.505, 7.517], [9.416, 5.456, 4.822], [8.767, 3.807, 2.203], [4.332, 8.745, 7.098], [3.683, 0.834, 0.171], [1.141, 9.838, 4.418], [6.86, 8.455, 5.296], [4.864, 5.914, 8.309], [5.236, 2.98, 9.555], [8.171, 7.346, 2.081], [10.693, 3.398, 9.906], [4.022, 3.315, 1.189]], "Sn": [[2.7, 9.13, 6.051], [8.205, 7.791, 9.009], [2.794, 1.28, 7.174], [8.303, 1.834, 2.712], [2.355, 10.172, 10.623], [6.161, 7.302, 1.329], [3.338, 2.817, 10.21], [6.182, 1.611, 8.306], [10.715, 7.8, 0.22]], "Zn": [[0.465, 1.716, 1.881], [8.432, 0.383, 10.125], [0.014, 9.833, 8.075], [6.463, 5.372, 9.159], [5.51, 9.103, 3.95], [0.955, 4.798, 0.174], [4.585, 4.393, 6.921]]}}, "run_times": ["r²SCAN response to a field in our DFT code, 4 runs (97 to 101 atoms): 26 to 34 s each on one H100."]}